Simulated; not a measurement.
{"formula": "VCrAlC", "space_group": "R3m", "property": "orbital make-up of the electronic states", "method": {"name": "r²SCAN, with Löwdin's projections of the states", "program": "our DFT code", "known_error": "In our tests on 61 crystals, our DFT code and VASP agreed within 0.05 eV on a centre and 1 point on a share nine times in ten, but another choice of orbitals often changes a share by 10 to 60% of itself, and typically moves a centre by 0.1 eV, or by 0.3 for an early metal's d and 0.7 for a metal's p."}, "notes": ["Our DFT code projects the states on free atoms' orbitals, made orthogonal by Löwdin's method, and our own script averages over energy, so counts and shares are approximate.", "A shell's centre is the mean energy of the middle 80% of its filled states, over all its element's atoms, and its marks are the means around their 10% and 90% points. Its count includes its share of the bonds, so a formally empty shell has one too.", "Energies are from the Fermi level, and states are counted down to −17 eV. A shell may have gaps between its marks, so its centre is a mean and needn't be a level. Weight in a distant band can pull a mark far out, and the centre too.", "Densities of states are of both spins, and are converged to about 5%, except beside narrow peaks and in dips. Those at the Fermi level are averaged over about 0.1 eV, so beside a steep edge they take in its tail.", "The rest of the states lies in shells that aren't named, such as most elements' outer s, or in no orbital, as between the atoms. Most metals' empty p shells aren't projected on, so their neighbours' counts and shares take in part of that weight.", "The remaining notes are on the crystal's structure and ground state.", "r²SCAN puts the magnetic metals Cr, Fe and Co too low in energy beside many of their compounds, so one that has been made can seem unstable, most of all where that element is among its competing phases.", "r²SCAN can give a metal moments that are too large, or that the real one lacks, and can choose the wrong order."], "caution": "The crystal's structure or ground state is in some doubt; see the notes after the results.", "values": {"filled_shells": {"V 3d": {"electrons_per_atom": 3.9, "centre_eV": -2.57, "lower_mark_eV": -6.4, "upper_mark_eV": -0.4}, "Cr 3d": {"electrons_per_atom": 5.1, "centre_eV": -2.6, "lower_mark_eV": -6.3, "upper_mark_eV": -0.5}, "Al 3p": {"electrons_per_atom": 2.3, "centre_eV": -3.6, "lower_mark_eV": -7.5, "upper_mark_eV": -1.3}, "C 2p": {"electrons_per_atom": 3.2, "centre_eV": -4.82, "lower_mark_eV": -6.5, "upper_mark_eV": -3.1}}, "states_at_the_fermi_level_per_eV_per_atom": 0.55, "mean_states_per_eV_per_atom_in_ranges_from_the_fermi_level": {"−1.5 to 0 eV": 0.54, "−0.3 to 0 eV": 0.56, "0 to 0.3 eV": 0.52, "0 to 1.5 eV": 0.72}, "shares_at_the_fermi_level_percent": {"Cr 3d": 46, "V 3d": 42, "Al 3p": 5, "C 2p": 3, "the rest": 4}, "states_at_the_fermi_level_per_eV_per_atom_of_its_element": {"V 3d": 0.92, "Cr 3d": 1.0, "Al 3p": 0.11, "C 2p": 0.07}}, "structure": {"cell": {"a": 2.872, "c": 19.549}, "sites": [["V", "3a", 0, 0, 0], ["Cr", "3a", 0, 0, 0.2202], ["Al", "3a", 0, 0, 0.444], ["C", "3a", 0, 0, 0.6091]], "relaxed_in": "r²SCAN", "starting_structure": "a calculated one from the Alexandria database"}, "ground_state": {"method": "r²SCAN", "program": "our DFT code", "energy_above_hull_meV_per_atom": 91, "magnetic_order": "antiferromagnetic"}, "notes_on_the_results": {"notes": ["Within 1.5 eV of the Fermi level the density of states, per eV and atom and averaged over about 0.1 eV, is highest (1.11) at +1.40 eV. Within 1.5 eV of the Fermi level it is lowest (0.42) at −0.85 eV.", "The remaining notes are on the crystal's structure and ground state.", "Another structure of this formula, one from the Materials Project in space group P-3m1, lies 16 meV per atom below the crystal.", "A non-collinear magnetic order, of which none was calculated, is likely to be lower.", "In its magnetic order, a distortion strains the crystal by up to 0.2% and shifts atoms by up to 0.01 Å, which is averaged out in the structure that is given."]}, "run_times": {"this_property": ["Our DFT code, r²SCAN single point with density of states (16 atoms, 288 k-points, 1,680-point k-mesh for the density of states, spin-polarised): 5.5 min on 16 vCPUs (Intel Xeon)."]}}